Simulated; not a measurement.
{"formula": "Sc2Cu4Zn3", "space_group": "C2/m", "property": "Bader charges", "method": {"name": "r²SCAN, with Bader's analysis of the density", "program": "our DFT code", "known_error": "In our tests on over 100 crystals, our DFT code's and VASP's mean charges of an element differed by 0.01 e in the median, and by about 0.3 e at most, in perchlorates, where our DFT code's match a calculation with all the electrons."}, "notes": ["Sites are numbered by element in the order of the structure's list, and are given only where an element's atoms differ by 0.05 e or more.", "A Bader charge is not an oxidation state: in a salt it's usually smaller, and in an alloy it also counts how the atoms share the space.", "Our own script averages the atoms' charges, and gives any maximum of the density on a bond between two like atoms of a non-metal or metalloid to those atoms.", "Electrons between the atoms, as in an electride, count as an atom's unless the density has a maximum there."], "values": {"mean_charges_e": {"Sc": 1.53, "Cu": -0.61, "Zn": -0.2}, "charges_of_unlike_sites_e": {"Cu1": -0.56, "Cu2": -0.67, "Zn1": -0.12, "Zn2": -0.25}, "mean_basin_volumes_Å3": {"Sc": 10.7, "Cu": 15.8, "Zn": 15.3}}, "structure": {"cell": {"a": 7.469, "b": 4.356, "c": 8.034, "beta": 85.97}, "sites": [["Sc", "4i", 0.3497, 0, 0.7743], ["Cu", "4i", -0.0268, 0, 0.3542], ["Cu", "4i", 0.3233, 0, 0.0996], ["Zn", "2a", 0, 0, 0], ["Zn", "4i", 0.3058, 0, 0.4181]], "relaxed_in": "r²SCAN", "starting_structure": "a calculated one from the Alexandria database"}, "ground_state": {"method": "r²SCAN", "program": "our DFT code", "energy_above_hull_meV_per_atom": 52, "magnetic_order": "none"}, "run_times": {"this_property": ["Our DFT code, r²SCAN single point with Bader charges (9 atoms, 720 k-points): 20 s on 16 vCPUs (AMD EPYC)."]}}